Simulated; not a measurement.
{"formula": "MnV5Cl12", "space_group": "C2/m", "property": "refractive index and optical absorption", "method": {"name": "r²SCAN+U+rVV10 by independent particles, moved to HSE06's gap, without excitons, local fields, phonons or spin–orbit coupling", "program": "dft", "known_error": "We have no test on magnets, and in our tests on 54 other crystals with direct gaps over 1.2 eV, it missed the refractive index measured below the gap by 3% on average."}, "notes": ["In a magnet one shift for all transitions is crude, and those within an ion's own shell, which colour many such crystals, are missing. Its magnetic order, with its orbitals, has less symmetry than the given structure, and so adds to any difference between polarisations. Domains, or warmth, would average that part out. Local fields would lower the index and the absorption most for light polarised perpendicular to its layers. In our tests on four layered semiconductors, that index less the one within the layers was 0.2 to 0.6 too high, so a large birefringence may be half the real one, and a small one many times too small or of the wrong sign.", "The onsets share the error of HSE06's gap. In our tests on 44 magnetic insulators of 3d metals, HSE06 missed the measured gap, mostly an edge of absorption, by 0.7 eV on average, and was usually too wide.", "The remaining notes are on the crystal's structure and ground state.", "A non-collinear magnetic order, of which none was calculated, may be lower.", "In our tests on five chlorides and bromides, the gap in r²SCAN with a U was up to 1.5 eV too narrow.", "r²SCAN+U+rVV10 can choose the wrong magnetic order, or give one to a crystal that really has none."], "caution": "The crystal's structure or ground state is in some doubt; see the notes after the results.", "structure": {"cell": {"a": 6.271, "b": 10.757, "c": 11.814, "beta": 100.37}, "sites": [["Mn", "2a", 0, 0, 0], ["V", "2d", 0, 0.5, 0.5], ["V", "4g", 0, 0.3337, 0], ["V", "4h", 0, 0.1666, 0.5], ["Cl", "4i", 0.1278, 0, 0.381], ["Cl", "4i", 0.2959, 0, 0.8794], ["Cl", "8j", 0.1279, 0.3333, 0.3812], ["Cl", "8j", 0.2111, 0.1693, 0.1201]], "relaxed_in": "r²SCAN+U+rVV10 (U = 1.7 eV on Mn and 1 eV on V)", "starting_structure": "a calculated one from the Alexandria database"}, "values": {"refractive_index_at_long_wavelengths": 1.87, "electronic_permittivity": 3.51, "refractive_index_at_589_nm": 1.91, "refractive_index_at_589_nm_by_polarisation": {"perpendicular to the ab plane": 1.85, "at 30° from a": 1.93, "at 30° from b": 1.94}, "birefringence_at_long_wavelengths": 0.076, "birefringence_at_589_nm": 0.088, "abbe_number": 35, "onset_of_direct_absorption_at_1_per_μm_eV": 4.17, "onset_above_band_gap_eV": 0.23, "onset_of_direct_absorption_at_10_per_μm_eV": 5.41, "direct_absorption_at_589_nm_per_μm": 0, "efficiency_of_an_ideal_solar_cell_0.5_μm_thick_by_direct_absorption_percent": 0.0}, "ground_state": {"method": "r²SCAN+U+rVV10", "program": "dft", "energy_above_hull_meV_per_atom": 1, "magnetic_order": "antiferromagnetic"}, "notes_on_the_results": {"notes": ["Every transition is moved up by 0.86 eV, which makes the least direct gap 3.94 eV, as in HSE06. That is also its band gap. The calculated cell, of 36 atoms, is nearly 6 copies of a smaller one, whose bands it folds together, so the least direct gap here may be an indirect gap of that smaller cell.", "The transition across r²SCAN+U+rVV10's least direct gap is forbidden or nearly so: its Kane energy 2|p|²/m is under 0.01 eV. The first transition at that point whose mean Kane energy is 1 eV or more lies 3.00 eV higher.", "Some polarisation reaches 1 per μm at 4.11 eV, and at 4.23 eV all of them do, a spread of 0.12 eV. The first polarisation lies at 38° from b and the last at 20° from c, 78° apart.", "Up to 11 eV, the mean ε₂, smoothed by 0.1 eV, has peaks of 0.63 at 4.5 eV, 1.2 at 5.6 eV and 5.6 at 8.2 eV.", "The remaining notes are on the crystal's structure and ground state.", "In its magnetic order, a distortion strains the crystal by up to 0.9% and shifts atoms by up to 0.02 Å, which is averaged out in the structure that is given."]}, "run_times": {"this_property": ["HSE06 single point with band energies (36 atoms, 12 k-points, bands at 8 k-points, spin-polarised): 2.2 min on 32 vCPUs (Intel Xeon).", "r²SCAN+U+rVV10 single point with independent-particle optics (36 atoms, 54 k-points, 371 bands, k·p interpolation between the k-points, spin-polarised): 5.6 min on 16 vCPUs (Intel Xeon).", "r²SCAN+U+rVV10 single point with independent-particle optics (36 atoms, 54 k-points, 1 k-point for the optics, 127 empty bands, spin-polarised): 2.9 min on 16 vCPUs (Intel Xeon).", "Together these used 3.5 vCPU-hours."]}}